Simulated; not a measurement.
{"formula": "Ba4SeS3", "space_group": "Cmmm", "property": "infrared spectrum", "method": {"name": "r²SCAN+rVV10, from the harmonic vibrations at Γ and the Born charges, with the response to a field in r²SCAN", "program": "dft", "known_error": "In our tests of r²SCAN on 200 measured infrared and Raman lines of 41 crystals, half of the frequencies were within 1.6% and nine in ten within 7%, soft ones worst, but no intensity was compared with a measurement."}, "notes": ["By symmetry, the optical modes are 2Ag + 2B1g + B2g + B3g, seen in Raman spectra alone; 4B1u + 5B2u + 5B3u, seen in infrared spectra alone; and Au, seen in neither.", "Only a few kinds of bond are examined in naming a mode's motion, so it may also stretch others.", "The lines are at their harmonic, transverse frequencies. Stability away from Γ wasn't calculated. Intensities are areas, averaged over directions and for a mole of the formula as it's written. A relative one has the largest as 100, and is null where symmetry forbids the line. Brackets give the direction of the field that is absorbed. Only the main shares of the kinetic energy are given.", "The remaining notes are on the crystal's structure and ground state.", "The gap in r²SCAN+rVV10 is typically 20 to 30% too narrow, by our tests."], "caution": "Some of these results are doubtful; see the notes after them.", "structure": {"cell": {"a": 9.118, "b": 12.894, "c": 4.558}, "sites": [["Ba", "4g", 0.2446, 0, 0], ["Ba", "4j", 0, 0.2473, 0.5], ["Se", "2c", 0.5, 0, 0.5], ["S", "2d", 0, 0, 0.5], ["S", "4e", 0.25, 0.25, 0]], "relaxed_in": "r²SCAN+rVV10", "starting_structure": "a calculated one from the Alexandria database"}, "values": {"infrared_active_lines": 14, "strongest_line_cm-1": 155, "its_intensity_km_per_mol": 609, "total_intensity_km_per_mol": 2615, "highest_polar_longitudinal_frequency_cm-1": 246, "lines": [{"frequency_cm-1": 61, "symmetry": "B3u (∥ a)", "relative_intensity": 0, "raman_active": false, "kinetic_energy": "Ba 79%"}, {"frequency_cm-1": 61, "symmetry": "B1u (∥ c)", "relative_intensity": 0, "raman_active": false, "kinetic_energy": "Ba 79%"}, {"frequency_cm-1": 69, "symmetry": "B1g", "relative_intensity": null, "raman_active": true, "kinetic_energy": "Ba 100%"}, {"frequency_cm-1": 71, "symmetry": "B3g", "relative_intensity": null, "raman_active": true, "kinetic_energy": "Ba 100%"}, {"frequency_cm-1": 81, "symmetry": "B2g", "relative_intensity": null, "raman_active": true, "kinetic_energy": "Ba 100%"}, {"frequency_cm-1": 82, "symmetry": "Ag", "relative_intensity": null, "raman_active": true, "kinetic_energy": "Ba 100%"}, {"frequency_cm-1": 98, "symmetry": "B2u (∥ b)", "relative_intensity": 7, "raman_active": false, "kinetic_energy": "Ba 81%, Se 18%"}, {"frequency_cm-1": 119, "symmetry": "B1u (∥ c)", "relative_intensity": 27, "raman_active": false, "kinetic_energy": "Se 76%, Ba 24%", "motion": "stretches Ba–Se"}, {"frequency_cm-1": 125, "symmetry": "B2u (∥ b)", "relative_intensity": 33, "raman_active": false, "kinetic_energy": "Se 64%, Ba 32%", "motion": "stretches Ba–Se"}, {"frequency_cm-1": 126, "symmetry": "B3u (∥ a)", "relative_intensity": 41, "raman_active": false, "kinetic_energy": "Se 69%, Ba 26%", "motion": "stretches Ba–Se"}, {"frequency_cm-1": 130, "symmetry": "B1g", "relative_intensity": null, "raman_active": true, "kinetic_energy": "Ba 100%"}, {"frequency_cm-1": 137, "symmetry": "Ag", "relative_intensity": null, "raman_active": true, "kinetic_energy": "Ba 100%"}, {"frequency_cm-1": 148, "symmetry": "B1u (∥ c)", "relative_intensity": 90, "raman_active": false, "kinetic_energy": "S 84%, Ba 15%", "motion": "stretches Ba–S"}, {"frequency_cm-1": 148, "symmetry": "B3u (∥ a)", "relative_intensity": 79, "raman_active": false, "kinetic_energy": "S 84%", "motion": "stretches Ba–S"}, {"frequency_cm-1": 155, "symmetry": "B2u (∥ b)", "relative_intensity": 100, "raman_active": false, "kinetic_energy": "S 87%", "motion": "stretches Ba–S"}, {"frequency_cm-1": 163, "symmetry": "Au", "relative_intensity": null, "raman_active": false, "kinetic_energy": "S 100%", "motion": "stretches Ba–S"}, {"frequency_cm-1": 165, "symmetry": "B3u (∥ a)", "relative_intensity": 13, "raman_active": false, "kinetic_energy": "S 96%", "motion": "stretches Ba–S"}, {"frequency_cm-1": 168, "symmetry": "B1u (∥ c)", "relative_intensity": 26, "raman_active": false, "kinetic_energy": "S 93%", "motion": "stretches Ba–S"}, {"frequency_cm-1": 175, "symmetry": "B2u (∥ b)", "relative_intensity": 0, "raman_active": false, "kinetic_energy": "S 97%", "motion": "stretches Ba–S"}, {"frequency_cm-1": 209, "symmetry": "B3u (∥ a)", "relative_intensity": 10, "raman_active": false, "kinetic_energy": "S 92%", "motion": "stretches Ba–S"}, {"frequency_cm-1": 218, "symmetry": "B2u (∥ b)", "relative_intensity": 3, "raman_active": false, "kinetic_energy": "S 97%", "motion": "stretches Ba–S"}]}, "ground_state": {"method": "r²SCAN+rVV10", "program": "dft", "energy_above_hull_meV_per_atom": 5, "magnetic_order": "none"}, "notes_on_the_results": {"notes": ["The second strongest line, at 148 cm⁻¹, is 90% as strong as the strongest, so a small error could make them change places.", "The Born charges, as means over directions and each element's atoms, are 2.56 for Ba, −2.46 for Se and −2.59 for S."]}, "run_times": {"this_property": ["r²SCAN+rVV10 finite-difference Γ-point phonons with their ground state (8 atoms, 54 k-points): 26 s on 16 vCPUs (AMD EPYC).", "r²SCAN DFPT permittivity and Born charges with their ground state (8 atoms, 54 k-points, further k-points of its own for the field's response): 15 s on 16 vCPUs (AMD EPYC).", "Together these used 11 vCPU-minutes."]}}